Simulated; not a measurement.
{"formula": "Ca4Ag2Zn", "space_group": "R-3m", "property": "orbital make-up of the electronic states", "method": {"name": "r²SCAN, with Löwdin's projections of the states", "program": "our DFT code", "known_error": "In our tests on 61 crystals, our DFT code and VASP agreed within 0.05 eV on a centre and 1 point on a share nine times in ten, but another choice of orbitals often changes a share by 10 to 60% of itself, and typically moves a centre by 0.1 eV, or by 0.3 for an early metal's d and 0.7 for a metal's p."}, "notes": ["Our DFT code projects the states on free atoms' orbitals, made orthogonal by Löwdin's method, and our own script averages over energy, so counts and shares are approximate.", "A shell's centre is the mean energy of the middle 80% of its filled states, over all its element's atoms, and its marks are the means around their 10% and 90% points. Its count includes its share of the bonds, so a formally empty shell has one too.", "In our tests against measurement (in arXiv:1505.05245 and arXiv:2007.11150), r²SCAN put the d states of Zn and Cd 1.6 to 3.2 eV too high.", "Energies are from the Fermi level, and states are counted down to −12 eV, or −17 for Zn 3d. A shell may have gaps between its marks, so its centre is a mean and needn't be a level. Weight in a distant band can pull a mark far out, and the centre too.", "Densities of states are of both spins, and are converged to about 5%, except beside narrow peaks and in dips. Those at the Fermi level are averaged over about 0.1 eV, so beside a steep edge they take in its tail.", "The empty d shell of Ca is projected on for the shares, and not for the counts.", "The d shell of Ca is wide enough to take in part of the neighbours' states, so its weight at the Fermi level can be too high."], "caution": "Some of these results are doubtful; see the notes after them.", "structure": {"cell": {"a": 5.213, "c": 25.081}, "sites": [["Ca", "6c", 0, 0, 0.1248], ["Ca", "6c", 0, 0, 0.3753], ["Ag", "6c", 0, 0, 0.2521], ["Zn", "3a", 0, 0, 0]], "relaxed_in": "r²SCAN", "starting_structure": "a calculated one from the Alexandria database"}, "values": {"filled_shells": {"Ag 4d": {"electrons_per_atom": 9.9, "centre_eV": -5.01, "lower_mark_eV": -5.1, "upper_mark_eV": -4.9}, "Zn 3d": {"electrons_per_atom": 10.0, "centre_eV": -7.13, "lower_mark_eV": -7.2, "upper_mark_eV": -7.1}}, "states_at_the_fermi_level_per_eV_per_atom": 0.94, "mean_states_per_eV_per_atom_in_ranges_from_the_fermi_level": {"−1.5 to 0 eV": 0.5, "−0.3 to 0 eV": 0.91, "0 to 0.3 eV": 0.62, "0 to 1.5 eV": 0.67}, "shares_at_the_fermi_level_percent": {"Ca 3d": 55, "Ag 4d": 1, "the rest": 44}, "states_at_the_fermi_level_per_eV_per_atom_of_its_element": {"Ca 3d": 0.91, "Ag 4d": 0.034, "Zn 3d": 0.005}}, "ground_state": {"method": "r²SCAN", "program": "our DFT code", "energy_above_hull_meV_per_atom": 69, "magnetic_order": "none"}, "notes_on_the_results": {"notes": ["Within 1.5 eV of the Fermi level the density of states, per eV and atom and averaged over about 0.1 eV, is highest (1.07) at −0.05 eV. It stays above half of that from −0.28 to +0.42 eV. Within 1.5 eV of the Fermi level it is lowest (0.27) at −1.20 eV.", "The rest of the states lies in shells that aren't named, such as most elements' outer s, or in no orbital, as between the atoms. At the Fermi level it is so large that the named shells are a poor description. Most metals' empty p shells aren't projected on, so their neighbours' counts and shares take in part of that weight."]}, "run_times": {"this_property": ["Our DFT code, r²SCAN single point with density of states, 2 runs (7 atoms, 8×8×8 k-mesh, 15×15×15 k-mesh for the density of states): 22 to 23 s each on 16 vCPUs (AMD EPYC).", "Of these, the runs added for the analysis of the shells (methods run: r²SCAN) used 5.9 vCPU-minutes.", "Of these, the runs added for the analysis of the Fermi level (methods run: r²SCAN) used 6.1 vCPU-minutes.", "A calculation may also rest on runs that weren't added for it."]}}